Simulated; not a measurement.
{"property": "capture of carriers at a defect's level", "host": "hexagonal La₂O₃", "formula": "La2O3", "space_group": "P-3m1", "defect": "Si on a site of La", "symbol": "Si_La", "level": "(0/-1)", "method": "Every value is calculated by DFT, and not measured, in our plane-wave PAW DFT code. Each is under its method's name: the screened hybrid HSE06; DD-r²SCAN, which is r²SCAN with a share of 1/ε∞ = 0.225 of unscreened exact exchange; the middle-range hybrid HISS; or plain r²SCAN, whose gap is too narrow. The cell has 120 sites, on r²SCAN's lattice, with one mean-value k-point and smooth cutoffs centred on 510 eV (HSE06 and HISS) and 540 eV (DD-r²SCAN and r²SCAN). Each charge's start came from a search of many sites, shapes and spins in r²SCAN and HSE06, on an earlier build. HSE06 relaxed those starts. To find two states that a downhill path joins, one charge's structure is then given the other charge and relaxed. Each method relaxed both states at those spins, and followed each along the line through the minima, with closed shells kept unpolarised. Lower electronic states were searched for at both minima's structures, and not at the other points. The points take a looser SCF tolerance than the default, which moved a test's energy by under 0.2 meV. Where the carrier leaves its orbital on the defect, the difference of the two curves is extended as a straight line. Levels have Kumagai and Oba's correction (Phys. Rev. B 89, 195205), and count from that method's own band edges. The ions beyond the cell are added, as a second vibration that a point charge displaces, to the relaxation energies, Huang–Rhys factors, light, barriers and cross-sections. Cross-sections follow Alkauskas, Yan and Van de Walle (Phys. Rev. B 90, 075202), on each method's anharmonic curves. All take HSE06's electron–phonon coupling with the bands within 26 meV of the edge, uncorrected for the cell's charge, and a point charge's Sommerfeld factor at HSE06's harmonic mean mass. That analysis is by our own code. There is no spin–orbit coupling, dispersion term, vibrational entropy or narrowing of the gap by vibrations.", "lab_check": {"result": "This kind missed most of the marks that were set before it was compared with measurements. Only its levels passed. The figures are HSE06's, mostly for Si, Ge and GaN, and no gate oxide or silicon nitride was checked.", "levels": "Passed in HSE06 and DD-r²SCAN, and missed in the other two. 55 of 57 were found, and missed by 0.13 eV on average (10% of the gap), and by up to 0.67. DD-r²SCAN's missed by 0.13, HISS's by 0.18 and r²SCAN's by 0.28. Differences within a host missed by 0.14 eV, which is 90% of their mean size, though those over 0.2 eV had the right sign in 93% of pairs. The only three in oxides (Ga₂O₃ and ZnO) were all about 0.4 eV too shallow (34 to 71% of their depth). HSE06's gaps of GaN and AlN are 8% too narrow, and the other hybrids' 5 to 16% too wide. Oxides' gaps may be further off.", "relaxation_energies": "Missed. 20 were too large by 0.17 eV on average (53% of the measured mean), as an offset and not a factor, and the other hybrids' were larger still. In GaN about 0.07 eV of that comes from how the measured ones are defined. Changes within a host were good to 28%, and those over 0.1 eV had the right sign in 96% of pairs. Ten phonon energies were 37% too low, largely as they leave out the ions beyond the cell.", "light": "Missed. All 16 energies were too low, by 0.45 eV on average (17%; DD-r²SCAN's missed by 12% and HISS's by 11%) and by up to 1.3 in ZnO, though changes over 0.2 eV within a host all had the right sign. Ten widths in GaN were within 11% on average, but their order was unreliable.", "cross_sections": "Missed badly. 30 of 44 got a value. The 16 that release under three times their relaxation energy were off by a median factor of 10, and by up to 10⁵. The other 14 were off by a median factor of about 6,000, and by up to 10¹⁰ or more, nearly all too low, as were all 7 at attractive centres.", "barriers": "Missed. The cross-sections' own had a value for only 11, which missed by 0.02 eV on average, or as much as their size. Of the 16 classical barriers on the curves, 8 were under 0.1 eV, and the rest were 0.12 to 2.3 eV. So a high barrier or a small cross-section here doesn't show that the real capture is slow."}, "known_error": "A random sample, of 69 levels of 25 defects, was repeated in HSE06 in a cell about twice as large, at one k-point. In gaps over 2 eV the levels moved by 0.3% of the gap on average, the relaxation energies by 1.5% of their mean and the barriers by 5% of theirs. In narrower gaps those were 1.3%, 7% and 27%, the last mostly in a few cases. Cross-sections typically moved under twofold, but at worst by over 10⁵ (in Ge). By the later, fuller set of those repeats, about one in nine distances between the minima, and one in seven Huang–Rhys factors, moved by 10% or more. Searching 26 crossings in all coordinates changed their barriers by about 20% of their mean, and lowered 5 by over 0.1 eV. In a small cell, VASP's HSE06 repeated 172 sums of the two relaxation energies to 0.3% of their mean in the wider gaps, and to 0.5% in the narrower. In one more it ended in another electronic state, and was 55% higher. A barrier that rests on an extended curve is rough. Searching 61 defects again, with three times the random moves, found a lower state at 7 of their 183 stable charges (4%).", "definitions": "Q is the mass-weighted distance along the straight line from the higher charge's minimum (x = 0) to the lower's (x = 1). A charge's relaxation energy is its energy at the other's structure above its own minimum. Its phonon energy is from the cell's curvature along Q about that minimum, and its Huang–Rhys factor counts the phonons in its relaxation. A barrier on the curves is the least classical energy at which the two states meet, with the carrier at its band's edge. Tunnelling or a crossing off the line can make a real activation energy far lower, and a repulsive centre's field adds to it. Marcus's is (released − λ)²/4λ, for the mean relaxation energy λ, where the two are within twofold. A capture is inverted if it releases more than the final charge's relaxation energy. Light's energies are vertical ones, between the level and that band's edge. They're given where they lie in the gap and both charges keep the carrier on the defect, and don't show that it glows. A width is at half height, for a Gaussian. It takes one vibration along the line for all those in the cell, and so is narrower than they would give wherever soft and stiff ones both take part. A cross-section is for direct capture by many phonons alone, into one final structure, and is the coefficient over √(3kT/m), with the density-of-states mass. It leaves out capture through excited or hydrogen-like states, other vibrations, Auger capture and light, so a real one can be far larger. The carrier is taken to be in its band, though many oxides trap holes by themselves. A host's atom between the sites, with an empty site beside it, has sometimes just swung aside by about 1 Å, with its bonds whole. A small v is a vacancy.", "notes_with_values_in_HSE06_unless_they_name_another_method": ["In this host HSE06 traps a hole with no defect, about 0.29 eV from its band's edge. So a defect binds one only by as much as its level is deeper than that.", "Some of these results are doubtful; see the notes after them."], "band_gap_eV": {"HSE06": 5.24, "DD-r²SCAN": 6.03, "HISS": 5.89, "r²SCAN": 4.23}, "level_above_valence_band_eV": {"HSE06": 3.59, "DD-r²SCAN": 4.21, "HISS": 4.27, "r²SCAN": 2.96}, "distance_between_the_minima_u½Å": {"HSE06": 3.06, "DD-r²SCAN": 2.95, "HISS": 3.03, "r²SCAN": 2.86}, "longest_move_of_an_atom_Å": {"HSE06": 0.3, "DD-r²SCAN": 0.29, "HISS": 0.3, "r²SCAN": 0.28}, "part_of_each_relaxation_energy_from_ions_beyond_the_cell_eV": 0.31, "states": [{"charge": 0, "net_spin_μB": 1, "structure_in_HSE06": "One O lies between the sites, with 4 La at 2.31 to 2.61 Å and 3 O at 2.89 to 2.91 Å. One Si lies 0.90 Å from a 7-fold site of La, with 3 O at 1.64 to 1.68 Å. A 4-fold site of O is empty, 1.00 Å from the O and 2.76 Å from the Si. Those two atoms are 3.73 Å apart.", "relaxation_energy_eV": {"HSE06": 1.38, "DD-r²SCAN": 1.41, "HISS": 1.47, "r²SCAN": 1.28}, "phonon_energy_meV": {"HSE06": 30, "DD-r²SCAN": 32, "HISS": 32, "r²SCAN": 31}, "Huang_Rhys_factor": {"HSE06": 40.0, "DD-r²SCAN": 39.0, "HISS": 41.0, "r²SCAN": 36.0}}, {"charge": -1, "net_spin_μB": 0, "structure_in_HSE06": "One Si lies 0.95 Å from a 7-fold site of La, with 3 O at 1.72 to 1.81 Å. Of the host's other atoms, these have drawn together: O–La from 3.68 to 2.62 Å.", "relaxation_energy_eV": {"HSE06": 1.32, "DD-r²SCAN": 1.36, "HISS": 1.42, "r²SCAN": 1.19}, "phonon_energy_meV": {"HSE06": 32, "DD-r²SCAN": 33, "HISS": 33, "r²SCAN": 32}, "Huang_Rhys_factor": {"HSE06": 37.0, "DD-r²SCAN": 36.0, "HISS": 38.0, "r²SCAN": 32.0}}], "electron_capture": {"reaction": "Si_La(0) + e⁻ → Si_La(-1)", "centre": "neutral", "energy_released_eV": {"HSE06": 1.65, "DD-r²SCAN": 1.82, "HISS": 1.63, "r²SCAN": 1.27}, "barrier_on_the_curves_eV": {"HSE06": 0.02, "DD-r²SCAN": 0.05, "HISS": 0.01, "r²SCAN": 0.0}, "Marcus's_barrier_eV": {"HSE06": 0.02, "DD-r²SCAN": 0.03, "HISS": 0.01, "r²SCAN": 0.0}, "emitted_light_eV": {"HSE06": 0.32, "DD-r²SCAN": 0.46, "HISS": 0.2, "r²SCAN": 0.07}, "absorbed_light_that_frees_the_carrier_eV": {"HSE06": 3.02, "DD-r²SCAN": 3.23, "HISS": 3.1, "r²SCAN": 2.55}, "doubts_on_the_cross_section": "With the coupling at Si_La(0) instead, HSE06 gives 1.4e-17 cm².", "direct_multiphonon_cross_section_at_300_K_cm²": {"HSE06": 4.5e-16, "DD-r²SCAN": 2.2e-16, "HISS": 6.3e-16, "r²SCAN": 7.5e-16}, "its_range_among_the_hybrids_in_decades": 0.5, "in_HSE06": {"coupling_eV_per_u½Å": 0.0058, "coupling_taken_at": "Si_La(-1)", "Sommerfeld_factor_at_300_K": 1.0, "coefficient_at_300_K_cm³_per_s": 5.2e-09, "cross_section_cm²": {"150 K": 5.3e-16, "450 K": 4e-16}, "its_activation_energy_near_300_K_eV": -0.01}}, "hole_capture": {"reaction": "Si_La(-1) + h⁺ → Si_La(0)", "centre": "attractive", "energy_released_eV": {"HSE06": 3.59, "DD-r²SCAN": 4.21, "HISS": 4.27, "r²SCAN": 2.96}, "barrier_rests_on_an_extended_curve_in": "HSE06", "Marcus's_barrier_eV": {"HSE06": 0.93, "DD-r²SCAN": 1.45, "HISS": 1.37, "r²SCAN": 0.6}, "emitted_light_eV": {"HSE06": 2.21, "DD-r²SCAN": 2.8, "HISS": 2.79, "r²SCAN": 1.67}, "its_width_at_0_K_eV": {"HSE06": 0.54, "DD-r²SCAN": 0.55, "HISS": 0.56, "r²SCAN": 0.53}, "absorbed_light_that_frees_the_carrier_eV": {"HSE06": 4.91, "DD-r²SCAN": 5.57, "HISS": 5.69, "r²SCAN": 4.15}, "doubts_on_the_cross_section": "An attractive centre often captures much faster through its hydrogen-like states.", "direct_multiphonon_cross_section_at_300_K_cm²": {"HSE06": "under 1e-24", "DD-r²SCAN": "under 1e-24", "HISS": "under 1e-24", "r²SCAN": 4.5e-21}, "in_HSE06": {"coupling_eV_per_u½Å": 0.0085, "coupling_taken_at": "Si_La(0)", "Sommerfeld_factor_at_300_K": 8.5}}, "agreement_between_methods": {"the_level_lies": {"in the gap's upper half": "HSE06, DD-r²SCAN, HISS and r²SCAN"}, "the_lower_barrier_on_the_curves_is": {"the electron's": "HSE06, DD-r²SCAN, HISS and r²SCAN"}, "the_electron's_capture_is": {"inverted": "HSE06, DD-r²SCAN, HISS and r²SCAN"}, "the_hole's_capture_is": {"inverted": "HSE06, DD-r²SCAN, HISS and r²SCAN"}, "range_of_λ_among_the_hybrids_as_percent_of_its_mean": 7}, "atoms_in_HSE06": {"orbital_that_takes_the_carrier": "By Löwdin's projections at x = 0.5 and one k-point, which can make like atoms differ, it has 48% on Si1 (mostly p), 7% on O4 (mostly p), 6% on O2 (mostly p) and 6% on O3 (mostly p), and 1% on the half of the atoms that is furthest from the defect.", "bonds_and_near_distances_that_change_most_Å_from_0_to_-1": ["O4–La7 2.999 → 2.734", "O4–La6 2.761 → 2.591", "O4–La5 2.741 → 2.578", "O4–Si1 1.685 → 1.812", "O3–La5 2.602 → 2.500", "O2–La6 2.598 → 2.499"], "columns": "atom | place at x = 0, in Å from the defect's middle | move to x = 1, in Å | moments at x = 0 and 1, in μB | Bader charges likewise", "nearest_atoms": ["Si1 | -0.53 -0.30 2.07 | 0.01 0.01 0.20 | 0.52 0.00 | 2.47 1.82", "O1 | 0.28 0.16 -1.54 | 0.01 0.01 0.03 | 0.00 0.00 | -1.40 -1.40", "O2 | 0.02 -1.60 1.23 | -0.07 -0.03 0.07 | 0.07 0.00 | -1.60 -1.59", "O3 | -1.38 0.83 1.24 | -0.07 -0.04 0.07 | 0.07 0.00 | -1.60 -1.59", "O4 | -1.61 -0.93 3.20 | -0.25 -0.15 0.00 | 0.09 0.00 | -1.62 -1.59", "La1 | 0.22 -2.13 -1.28 | -0.03 0.02 0.06 | 0.01 0.00 | 2.15 2.14", "La2 | -1.75 1.24 -1.28 | 0.00 -0.04 0.06 | 0.01 0.00 | 2.15 2.14", "La3 | 2.30 1.30 -1.17 | 0.01 0.01 0.00 | 0.00 0.00 | 2.12 2.12", "La4 | 0.27 0.21 -4.15 | 0.01 0.01 0.01 | 0.00 0.00 | 2.14 2.14", "O5 | -2.03 -1.10 -2.72 | 0.02 0.00 0.01 | 0.00 0.00 | -1.45 -1.46", "O6 | 0.20 2.73 -2.86 | 0.03 -0.01 -0.01 | 0.00 0.00 | -1.45 -1.45", "O7 | 2.52 -1.21 -2.80 | 0.00 0.03 -0.02 | 0.00 0.00 | -1.45 -1.45", "O8 | 2.33 1.34 1.15 | 0.05 0.03 -0.01 | 0.01 0.00 | -1.37 -1.37", "La5 | -3.79 0.13 1.92 | 0.02 -0.05 -0.01 | 0.01 0.00 | 2.13 2.13", "La6 | -1.77 -3.36 1.90 | -0.02 0.04 -0.01 | 0.01 0.00 | 2.13 2.13", "O9 | 2.46 -1.26 3.55 | 0.10 -0.01 -0.04 | 0.02 0.00 | -1.44 -1.44", "La7 | -3.71 -2.17 4.94 | 0.03 0.01 -0.02 | 0.01 0.00 | 2.12 2.13"]}, "curves_in_HSE06": {"columns": "x | Q in u½Å | the cell's energy in eV above its own minimum, of Si_La(0) | of Si_La(-1). Brackets mark a point that the curve leaves out, as one charge's electrons are changing their state there or before it, and a dash one that wasn't obtained.", "points": ["-1.74 | -5.32 | 2.529 | –", "-1.22 | -3.74 | 1.370 | (3.505)", "-0.78 | -2.38 | 0.583 | (2.639)", "-0.36 | -1.11 | 0.134 | 1.753", "0.00 | 0.00 | 0.000 | 1.015", "0.25 | 0.77 | 0.066 | 0.592", "0.50 | 1.53 | 0.265 | 0.270", "0.75 | 2.30 | 0.599 | 0.069", "1.00 | 3.06 | 1.068 | 0.000", "1.36 | 4.15 | 1.956 | 0.145", "1.72 | 5.27 | 3.115 | 0.602", "2.10 | 6.43 | (4.497) | 1.399", "2.50 | 7.65 | (5.948) | 2.597"]}, "host_crystal": {"primitive_cell_Å": ["3.9352 0.0000 0.0000", "-1.9676 3.4080 0.0000", "0.0000 0.0000 6.1270"], "supercell_matrix": [[2, 4, 0], [2, -2, 0], [-1, -2, -2]], "nearest_image_Å": 13.6, "means_over_directions_in_r²SCAN": {"optical_permittivity": 4.45, "static_permittivity": 26.2, "mean_longitudinal_optical_phonon_meV": 64}, "masses_of_one_band_and_valley_in_HSE06": {"electron": {"density_of_states": 1.0, "harmonic_mean": 1.0}, "hole": {"density_of_states": 2.3, "harmonic_mean": 1.9}}}, "notes_on_the_results": {"notes_with_values_in_HSE06_unless_they_name_another_method": ["This Si_La(0) lies 0.94 eV above the lowest that was found at that charge, and so is metastable. The level between the two charges' lowest states is at 4.53 eV from the valence band's edge.", "Si_La(0) is never the lowest charge (a negative U), by at least 0.10 eV: +1 and -1 are equal at 4.63 eV from the valence band's edge."]}, "run_times": ["HSE06 relaxation and search for lower electronic states in our DFT code, 4 runs (120 atoms): 22 to 40 s each on one H100.", "HSE06 in our DFT code: both charges' relaxations, the points of both curves, and the searches for lower electronic states (120 atoms): 165 s on one H100.", "HSE06 relaxation of the perfect supercell, and band edges in the primitive cell, in our DFT code (120 atoms): 19 s on one H200.", "HSE06 electron–phonon couplings with the band edges in our DFT code (120 atoms): 191 s on one H100.", "DD-r²SCAN in our DFT code: both charges' relaxations, the points of both curves, and the searches for lower electronic states (120 atoms): 216 s on one H100.", "DD-r²SCAN relaxation of the perfect supercell, and band edges in the primitive cell, in our DFT code (120 atoms): 19 s on one H200.", "HISS in our DFT code: both charges' relaxations, the points of both curves, and the searches for lower electronic states (120 atoms): 202 s on one H100.", "HISS relaxation of the perfect supercell, and band edges in the primitive cell, in our DFT code (120 atoms): 31 s on one H200.", "r²SCAN in our DFT code: both charges' relaxations, the points of both curves, and the searches for lower electronic states (120 atoms): 1,035 s on 32 vCPUs (AMD EPYC 9755).", "r²SCAN relaxation of the perfect supercell, and band edges in the primitive cell, in our DFT code (120 atoms): 18 s on 32 vCPUs (AMD EPYC)."]}